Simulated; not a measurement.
{"formula": "Sr2FeH6", "space_group": "Fm-3m", "property": "infrared spectrum", "method": {"name": "r²SCAN, from the harmonic vibrations at Γ and the Born charges", "program": "dft", "known_error": "In our tests of r²SCAN on 200 measured infrared and Raman lines of 41 crystals, half of the frequencies were within 1.6% and nine in ten within 7%, soft ones worst, but no intensity was compared with a measurement."}, "notes": ["By symmetry, the optical modes are A1g + Eg + 2T2g, seen in Raman spectra alone; 3T1u, seen in infrared spectra alone; and T1g + T2u, seen in neither.", "Only a few kinds of bond are examined in naming a mode's motion, so it may also stretch others.", "The lines are at their harmonic, transverse frequencies. Stability away from Γ wasn't calculated. Intensities are areas, averaged over directions and for a mole of the formula as it's written. A relative one has the largest as 100, and is null where symmetry forbids the line. Only the main shares of the kinetic energy are given.", "The remaining notes are on the crystal's structure and ground state.", "The gap in r²SCAN is typically 20 to 30% too narrow, by our tests."], "structure": {"cell": {"a": 7.403}, "sites": [["Sr", "8c", 0.25, 0.25, 0.25], ["Fe", "4a", 0, 0, 0], ["H", "24e", 0.218, 0, 0]], "relaxed_in": "r²SCAN", "starting_structure": "a calculated one from the Materials Project"}, "values": {"infrared_active_lines": 3, "strongest_line_cm-1": 1509, "its_intensity_km_per_mol": 4157, "total_intensity_km_per_mol": 5768, "highest_polar_longitudinal_frequency_cm-1": 1567, "lines": [{"frequency_cm-1": 142, "symmetry": "T2g", "relative_intensity": null, "raman_active": true, "kinetic_energy": "Sr 100%"}, {"frequency_cm-1": 187, "symmetry": "T1u", "relative_intensity": 27, "raman_active": false, "kinetic_energy": "Fe 70%, Sr 26%", "motion": "shifts FeH₆ groups"}, {"frequency_cm-1": 575, "symmetry": "T1g", "relative_intensity": null, "raman_active": false, "kinetic_energy": "H 100%", "motion": "turns FeH₆ groups"}, {"frequency_cm-1": 869, "symmetry": "T2u", "relative_intensity": null, "raman_active": false, "kinetic_energy": "H 100%", "motion": "bends FeH₆ groups"}, {"frequency_cm-1": 909, "symmetry": "T1u", "relative_intensity": 12, "raman_active": false, "kinetic_energy": "H 96%", "motion": "bends FeH₆ groups"}, {"frequency_cm-1": 958, "symmetry": "T2g", "relative_intensity": null, "raman_active": true, "kinetic_energy": "H 100%", "motion": "bends FeH₆ groups"}, {"frequency_cm-1": 1509, "symmetry": "T1u", "relative_intensity": 100, "raman_active": false, "kinetic_energy": "H 97%", "motion": "stretches Fe–H antisymmetrically"}, {"frequency_cm-1": 1611, "symmetry": "Eg", "relative_intensity": null, "raman_active": true, "kinetic_energy": "H 100%", "motion": "stretches Fe–H antisymmetrically"}, {"frequency_cm-1": 1649, "symmetry": "A1g", "relative_intensity": null, "raman_active": true, "kinetic_energy": "H 100%", "motion": "stretches Fe–H symmetrically"}]}, "ground_state": {"method": "r²SCAN", "program": "dft", "energy_above_hull_meV_per_atom": 0, "magnetic_order": "none"}, "notes_on_the_results": {"notes": ["The Born charges, as means over directions and each element's atoms, are 2.24 for Sr, −1.73 for Fe and −0.46 for H. A line's dipole needn't follow from the mean Born charges, since their principal values run from −0.89 to −0.24 for H. A flat surface's strongest phonon polariton, at which the permittivity is −1, lies at 1555 cm⁻¹."]}, "run_times": {"this_property": ["r²SCAN DFPT Γ-point phonons, permittivity and Born charges with their ground state (9 atoms, 5×5×5 k-mesh, further k-points of its own for the field's response): 16 s on 4 vCPUs (AMD EPYC)."]}}